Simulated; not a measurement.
{"material": "amorphous SiO₂/largely crystalline HfO₂ with an oxide layer of 50% Sn and 50% Zr", "family": "dipole layers between amorphous silica and largely crystalline hafnia", "design": {"dopant": "Zr", "codopant": "Sn", "share": 50}, "added_cations_1e14_per_cm2": {"Sn": 3.63, "Zr": 3.63}, "method": "Learned potentials made this structure. NEP89 quenched the two films, and PET-MAD relaxed them, and then, with every mass set to 25 u, melted the middle of the stack at 5000 K, held it at 3200 K for 4.5 ps, cooled it to 1400 K in 9 ps and then to 100 K, and relaxed it. r²SCAN at 500 eV (PAW, Γ point, dipole correction) then relaxed it for up to 12 steps, towards 0.12 eV/Å. Atoms tagged 0 stayed where the potentials put them, and those tagged 2 moved as one body. The undoped stacks' and crystalline oxides' values were calculated beforehand in the DFT code, with the same PAW files. A threshold shift is the vacuum step of a blank, which is the same stack with a layer of HfO₂, less this stack's.", "check_against_measurements": "This method missed its check: for six elements, differences between mean shifts were 0.32 V off, where 0.25 was allowed and predicting no change gives 0.44. That supports a large change's direction, and not its size. The other quantities are unchecked. No measured shift was compared for Sn. No measured shift was compared for Zr.", "limits": "There is no silicon channel, gate metal or fixed charge, and the layer was put at the interface by hand. The potentials have no explicit long-range electrostatics. PET-MAD's energies favour large dipoles more than r²SCAN's do, so it probably exaggerates differences between layers. The slab's free faces can set its gap. The melt's height is fixed by an assumed volume for each oxide, which the added thickness mostly repeats.", "note": "This is one small glass. Its step scatters from glass to glass by 0.6 to 1.2 V, depending on the layer, so only the mean of many is a prediction. A state's shares are as the DFT code divides it among the atoms, and another division would give other shares.", "zero_of_the_shifts": "The blank only adds HfO₂ to HfO₂, which should shift nothing, yet its vacuum step lies 0.26 ± 0.05 V from that of the stack with no layer, for an unknown cause. So the zero of these shifts is unsure by about that much, and those from the blank were mostly more negative than the measured ones. This layer's mean shift is negative from the blank and positive from the stack with no layer, so the calculation doesn't show which way it moves a threshold.", "threshold_shift_of_all_cells_V": {"mean": -0.092, "standard_error": 0.066, "cells": 121, "mean_from_the_stack_with_no_layer": 0.193}, "left_out_of_the_mean_because": "the gap was under 0.2 eV", "r2SCAN": {"vacuum_step_hafnia_less_silica_eV": -0.402, "slab_gap_eV": 0.031, "highest_filled_state_shares": {"O": 0.9, "Si": 0.01, "Hf": 0.04, "Sn": 0.05, "Zr": 0.0}, "lowest_empty_state_shares": {"O": 0.58, "Si": 0.03, "Hf": 0.01, "Sn": 0.39, "Zr": 0.0}, "threshold_shift_V": -0.332, "largest_force_left_eV_per_angstrom": 0.261, "dopants": {"Sn": {"effective_coordination_number": 3.96, "oxygen_bond_angstrom": 1.981, "share_of_its_oxygens_on_Si": 0.47, "share_of_its_oxygens_on_Hf": 0.53}, "Zr": {"effective_coordination_number": 5.11, "oxygen_bond_angstrom": 2.062, "share_of_its_oxygens_on_Si": 0.55, "share_of_its_oxygens_on_Hf": 0.5}}, "Si_O_Si_bridges": 37, "oxygens_on_one_Si": 22, "O_O_bonds": 0}, "structure_from_the_learned_potentials": {"cell_angstrom": [10.5, 10.5, 29.0], "elements": "O O Si O O O O O O O Si O O O Si Si O O Si Si O O Si Si O O Si O Si Si O Si Si Si Si Si O Si Si O Si O Si O O O O O Si O O O O O O Si O O O O O O O Si O O Si O O O O O O Hf Hf Hf O O O Hf O O O O O Hf O O O Hf Hf Hf O O O Hf O O O O O Hf O O O O O O O Hf O O O O Hf O Hf O O Hf Hf O O O Hf O O O O O Hf O Hf Hf Hf Hf O Hf O O O Hf O Hf O O O Sn Sn Zr O O Zr O O O O O Zr O Zr O O O Sn O Sn O", "tags": "101000101101001011110110100000111000111111111010111100001000001000010111221122212111221111121222212112122121221211111212211122222221111211122221111111111111111111111111", "positions_angstrom": [[8.425, 8.701, 9.938], [10.096, 2.97, 5.963], [1.122, 9.656, 11.122], [10.276, 7.886, 8.086], [8.275, 9.634, 7.443], [0.673, 5.413, 7.205], [7.936, 4.483, 10.505], [6.567, 9.819, 5.298], [1.101, 6.336, 9.652], [0.924, 0.497, 11.997], [7.968, 6.648, 6.312], [7.711, 4.756, 13.163], [10.433, 0.871, 7.508], [6.603, 4.826, 8.304], [5.263, 8.611, 13.476], [10.237, 1.318, 5.953], [7.098, 3.259, 16.914], [0.367, 1.052, 16.616], [6.062, 2.645, 15.804], [2.05, 5.455, 10.624], [8.426, 7.992, 5.456], [3.586, 2.292, 11.013], [7.339, 3.828, 11.904], [3.906, 7.888, 7.862], [3.252, 6.473, 11.139], [9.047, 0.356, 5.329], [1.273, 0.52, 8.339], [5.052, 3.951, 6.482], [8.095, 9.594, 5.83], [8.754, 8.41, 8.395], [7.91, 2.323, 12.004], [3.752, 8.026, 10.939], [3.115, 2.746, 9.547], [2.573, 0.771, 5.799], [4.541, 2.48, 6.933], [5.128, 10.182, 5.963], [2.547, 8.996, 11.4], [0.782, 2.617, 16.72], [8.827, 8.722, 11.535], [8.288, 7.502, 12.415], [0.665, 0.783, 13.602], [5.028, 8.377, 11.855], [4.372, 2.884, 12.294], [2.722, 4.311, 9.666], [3.458, 4.071, 13.035], [2.347, 10.496, 7.234], [6.94, 2.072, 14.575], [4.578, 6.407, 7.713], [7.838, 3.866, 8.987], [7.429, 2.322, 9.096], [6.612, 9.349, 13.897], [4.841, 1.532, 16.073], [7.896, 7.128, 7.881], [5.435, 1.147, 6.645], [3.135, 2.264, 6.137], [9.962, 4.317, 6.925], [1.681, 2.072, 13.894], [4.354, 2.448, 8.54], [2.32, 7.533, 7.623], [6.473, 6.124, 5.955], [8.878, 5.3, 6.202], [1.109, 0.936, 5.118], [4.109, 8.366, 9.39], [0.96, 6.769, 8.099], [9.624, 3.639, 8.372], [4.681, 8.892, 6.848], [5.628, 5.337, 7.106], [1.844, 1.876, 9.039], [3.78, 10.468, 5.039], [5.214, 7.076, 14.06], [4.524, 1.683, 13.304], [0.994, 9.981, 9.528], [5.751, 5.674, 21.95], [7.006, 2.172, 23.532], [0.832, 6.126, 16.274], [8.009, 0.024, 17.99], [8.474, 5.677, 22.137], [5.752, 2.173, 21.95], [5.714, 0.424, 23.906], [8.326, 3.92, 18.372], [5.712, 7.429, 23.906], [2.298, 1.706, 19.188], [2.156, 7.682, 16.671], [1.794, 7.348, 19.84], [0.459, 3.925, 23.898], [9.59, 7.425, 22.425], [4.328, 5.706, 18.293], [9.784, 7.334, 20.276], [9.666, 4.028, 20.244], [3.827, 0.656, 18.109], [0.952, 9.579, 16.611], [7.008, 9.171, 23.532], [7.353, 5.846, 18.47], [3.226, 2.176, 22.146], [5.754, 9.17, 21.948], [9.589, 3.925, 22.424], [0.46, 0.424, 23.899], [9.657, 1.156, 13.895], [8.476, 9.174, 22.138], [9.808, 5.757, 17.844], [2.854, 10.482, 16.497], [4.338, 7.428, 22.436], [5.976, 0.377, 18.196], [8.156, 7.423, 23.955], [2.901, 3.925, 23.958], [7.206, 8.569, 18.398], [5.713, 3.927, 23.907], [4.298, 9.047, 18.345], [8.153, 3.925, 23.95], [1.751, 9.174, 23.531], [1.791, 5.463, 18.011], [0.459, 7.425, 23.899], [4.92, 7.395, 20.297], [10.188, 0.438, 20.294], [5.755, 5.535, 19.776], [6.946, 3.813, 19.88], [0.533, 2.268, 19.842], [0.502, 5.669, 21.942], [0.36, 3.756, 15.61], [1.752, 5.673, 23.53], [7.008, 5.675, 23.531], [9.683, 9.2, 18.122], [4.572, 0.414, 20.299], [2.382, 2.883, 16.929], [9.589, 0.426, 22.426], [3.224, 9.177, 22.146], [2.9, 0.426, 23.961], [3.225, 5.676, 22.144], [0.499, 2.173, 21.944], [8.155, 0.424, 23.953], [4.34, 0.426, 22.437], [8.123, 10.385, 16.063], [8.474, 7.315, 17.417], [0.373, 9.05, 19.816], [5.8, 9.268, 19.773], [4.34, 3.927, 22.435], [5.278, 4.025, 15.325], [6.263, 1.854, 19.816], [1.712, 4.024, 20.118], [0.501, 9.17, 21.944], [8.472, 2.174, 22.137], [1.753, 2.174, 23.53], [2.898, 7.425, 23.959], [0.507, 5.649, 19.705], [8.29, 10.175, 12.048], [4.407, 4.135, 20.38], [7.267, 0.101, 20.263], [3.181, 7.41, 18.397], [7.837, 0.394, 14.125], [3.43, 0.688, 14.697], [10.454, 8.629, 11.544], [5.693, 3.742, 11.887], [1.35, 4.183, 13.772], [7.789, 6.692, 15.669], [10.465, 5.786, 14.25], [10.397, 3.088, 18.04], [2.44, 5.454, 14.974], [4.728, 2.493, 18.523], [3.148, 3.816, 18.68], [4.025, 9.456, 14.061], [4.348, 5.359, 14.369], [1.212, 4.822, 11.85], [1.333, 10.11, 14.499], [1.722, 9.629, 18.518], [8.586, 6.312, 13.938], [8.173, 1.894, 18.799], [8.719, 1.294, 10.465], [10.218, 7.798, 16.136]]}, "structure_after_r2SCAN": {"cell_angstrom": [10.5, 10.5, 29.0], "elements": "O O Si O O O O O O O Si O O O Si Si O O Si Si O O Si Si O O Si O Si Si O Si Si Si Si Si O Si Si O Si O Si O O O O O Si O O O O O O Si O O O O O O O Si O O Si O O O O O O Hf Hf Hf O O O Hf O O O O O Hf O O O Hf Hf Hf O O O Hf O O O O O Hf O O O O O O O Hf O O O O Hf O Hf O O Hf Hf O O O Hf O O O O O Hf O Hf Hf Hf Hf O Hf O O O Hf O Hf O O O Sn Sn Zr O O Zr O O O O O Zr O Zr O O O Sn O Sn O", "tags": "101000101101001011110110100000111000111111111010111100001000001000010111221122212111221111121222212112122121221211111212211122222221111211122221111111111111111111111111", "positions_angstrom": [[8.428, 8.618, 9.924], [10.096, 2.97, 5.963], [1.154, 9.705, 11.103], [10.276, 7.886, 8.086], [8.275, 9.634, 7.443], [0.673, 5.413, 7.205], [8.024, 4.712, 10.441], [6.567, 9.819, 5.298], [1.106, 6.357, 9.653], [0.874, 0.591, 11.902], [7.968, 6.648, 6.312], [7.634, 5.095, 13.12], [10.433, 0.871, 7.508], [6.603, 4.826, 8.304], [5.408, 8.728, 13.427], [10.237, 1.318, 5.953], [7.172, 3.352, 16.877], [0.459, 1.105, 16.434], [6.195, 2.757, 15.731], [2.117, 5.494, 10.576], [8.426, 7.992, 5.456], [3.656, 2.406, 11.009], [7.51, 4.098, 11.887], [3.906, 7.888, 7.862], [3.286, 6.544, 11.1], [9.047, 0.356, 5.329], [1.273, 0.52, 8.339], [5.052, 3.951, 6.482], [8.095, 9.594, 5.83], [8.754, 8.41, 8.395], [8.481, 2.801, 12.102], [3.8, 8.095, 10.927], [3.125, 2.78, 9.544], [2.573, 0.771, 5.799], [4.541, 2.48, 6.933], [5.128, 10.182, 5.963], [2.597, 9.092, 11.374], [0.862, 2.676, 16.55], [8.875, 8.807, 11.464], [8.321, 7.733, 12.488], [0.717, 0.782, 13.56], [5.094, 8.451, 11.821], [4.541, 2.986, 12.235], [2.756, 4.358, 9.582], [3.697, 4.233, 12.949], [2.347, 10.496, 7.234], [7.187, 2.21, 14.546], [4.578, 6.407, 7.713], [7.912, 3.972, 9.001], [7.554, 2.382, 9.291], [6.785, 9.526, 13.737], [5.076, 1.559, 15.919], [7.896, 7.128, 7.881], [5.435, 1.147, 6.645], [3.135, 2.264, 6.137], [9.962, 4.317, 6.925], [1.688, 2.115, 13.794], [4.354, 2.448, 8.54], [2.32, 7.533, 7.623], [6.473, 6.124, 5.955], [8.878, 5.3, 6.202], [1.109, 0.936, 5.118], [4.13, 8.415, 9.37], [0.96, 6.769, 8.099], [9.624, 3.639, 8.372], [4.681, 8.892, 6.848], [5.628, 5.337, 7.106], [1.855, 1.867, 9.072], [3.78, 10.468, 5.039], [5.384, 7.215, 14.051], [4.667, 1.795, 13.255], [0.93, 9.99, 9.513], [5.774, 5.716, 21.793], [7.028, 2.214, 23.374], [0.932, 6.219, 16.168], [8.338, 0.08, 18.364], [8.497, 5.718, 21.979], [5.774, 2.215, 21.792], [5.736, 0.465, 23.749], [8.427, 4.046, 18.279], [5.735, 7.471, 23.748], [2.28, 1.804, 19.017], [2.254, 7.761, 16.619], [1.934, 7.395, 19.7], [0.482, 3.967, 23.74], [9.613, 7.466, 22.267], [4.476, 5.705, 18.071], [9.904, 7.391, 20.112], [9.729, 4.108, 20.076], [3.786, 0.602, 18.141], [1.094, 9.628, 16.504], [7.031, 9.213, 23.374], [7.472, 5.954, 18.395], [3.249, 2.217, 21.988], [5.777, 9.211, 21.79], [9.611, 3.966, 22.266], [0.482, 0.466, 23.741], [9.651, 0.853, 13.832], [8.498, 9.215, 21.98], [9.931, 5.854, 17.705], [2.967, 10.561, 16.398], [4.361, 7.469, 22.278], [6.205, 0.404, 18.207], [8.178, 7.464, 23.797], [2.923, 3.966, 23.8], [7.485, 8.627, 18.638], [5.735, 3.969, 23.749], [4.464, 9.049, 18.155], [8.176, 3.966, 23.792], [1.773, 9.215, 23.374], [1.919, 5.523, 17.898], [0.481, 7.466, 23.741], [4.893, 7.429, 20.105], [10.13, 0.434, 20.01], [5.828, 5.58, 19.635], [7.006, 3.908, 19.756], [0.511, 2.344, 19.691], [0.524, 5.71, 21.784], [0.398, 3.81, 15.446], [1.775, 5.714, 23.373], [7.03, 5.716, 23.374], [9.955, 9.153, 18.021], [4.564, 0.419, 20.158], [2.464, 2.951, 16.704], [9.612, 0.467, 22.268], [3.246, 9.219, 21.988], [2.922, 0.467, 23.803], [3.247, 5.718, 21.987], [0.521, 2.214, 21.786], [8.178, 0.465, 23.796], [4.362, 0.467, 22.279], [8.257, 10.236, 16.365], [8.615, 7.447, 17.405], [0.592, 9.056, 19.72], [5.865, 9.295, 19.673], [4.363, 3.969, 22.277], [5.407, 4.111, 15.225], [6.263, 1.998, 19.688], [1.757, 4.049, 19.977], [0.523, 9.212, 21.786], [8.494, 2.216, 21.98], [1.775, 2.216, 23.372], [2.921, 7.466, 23.801], [0.614, 5.713, 19.589], [8.302, 10.344, 11.704], [4.472, 4.156, 20.187], [7.292, 0.239, 20.257], [3.361, 7.394, 18.288], [7.89, 0.411, 14.6], [3.572, 0.812, 14.649], [10.487, 8.695, 11.55], [5.954, 3.637, 11.741], [1.463, 4.24, 13.7], [7.847, 6.864, 15.664], [10.563, 5.87, 14.134], [10.48, 3.162, 17.861], [2.545, 5.523, 14.896], [4.735, 2.448, 18.365], [3.182, 3.819, 18.534], [4.198, 9.587, 14.025], [4.476, 5.504, 14.361], [1.302, 4.802, 11.781], [1.485, 10.125, 14.375], [1.93, 9.784, 18.457], [8.707, 6.511, 13.973], [8.293, 2.039, 18.79], [8.676, 1.48, 10.7], [10.326, 7.88, 15.936]]}, "run_times": ["melt and quench of 2 cells with the learned potential PET-MAD, 64 runs (168 atoms): 2,034 to 7,077 s each on 4 vCPUs (AMD EPYC, Intel Xeon).", "r²SCAN relaxation, 127 runs (168 atoms): 129 to 1,223 s each on 16 vCPUs (AMD EPYC, Intel Xeon).", "HSE06 single point, 4 runs (168 atoms): 592 to 696 s each on 16 vCPUs (AMD EPYC, Intel Xeon)."]}